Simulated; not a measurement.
{"formula": "Sr2HoNbO6", "space_group": "P2_1/c", "property": "dielectric response", "method": {"name": "r²SCAN perturbation theory, at 0 K", "program": "our DFT code", "known_error": "In our tests against measurements, in r²SCAN, electronic permittivities under 5, in transition metals' compounds, were typically 10% off (4 crystals), and static ones from 20 to 40 were 16% off (20, mostly measured at room temperature); in oxides with 4f in the core, three electronic ones were within 7%."}, "notes": ["The indices and the reflectance, at normal incidence, hold well below the gap and above the vibrations, and the polarisability is by Clausius and Mossotti's relation. A single permittivity is a mean over directions, and the single index and the reflectance follow from the mean electronic permittivity. The principal indices are listed lowest first, and the birefringence is their spread.", "Tensors have x along a and y in the plane of a and b, and a Born tensor is that of the atom at its site's listed position, with a row for each direction of the field. An element's sites are numbered in the structure's order.", "The listed frequencies are harmonic, at Γ and transverse, with each degenerate set given once. Stability away from Γ wasn't calculated.", "The remaining notes are on the crystal's structure and ground state.", "Ho is calculated as trivalent, with its 4f electrons held in the core, so their moment and levels are left out. Its PAW file is pslibrary's, regenerated with an added f projector that was set by agreement with VASP.", "The gap in r²SCAN is usually too narrow, but the 4f levels that are left out, above all Pr's and Tb's, can really lie inside a wide gap, and make the real one narrower still."], "structure": {"cell": {"a": 5.797, "b": 5.87, "c": 10.049, "beta": 125.04}, "sites": [["Sr", "4e", 0.2579, 0.0362, 0.7497], ["Ho", "2a", 0, 0, 0], ["Nb", "2d", 0.5, 0, 0.5], ["O", "4e", 0.1848, 0.0229, 0.2646], ["O", "4e", 0.2668, 0.6984, 0.0406], ["O", "4e", 0.3479, 0.2253, 0.0439]], "relaxed_in": "r²SCAN", "starting_structure": "a calculated one from the Open Quantum Materials Database"}, "values": {"static_permittivity": 31.2, "electronic_permittivity": 4.25, "ionic_permittivity": 26.9, "refractive_index": 2.06, "principal_refractive_indices": [2.055, 2.062, 2.065], "birefringence": 0.01, "reflectance_below_the_gap": 0.12, "electronic_polarisability_Å3_per_formula_unit": 17.4, "static_permittivity_tensor": [[28.7, 0, 0.1], [0, 30.9, 0], [0.1, 0, 33.9]], "electronic_permittivity_tensor": [[4.26, 0, -0.01], [0, 4.25, 0], [-0.01, 0, 4.23]], "born_charges_e": [{"site": "Sr", "mean": 2.47, "tensor": [[2.53, -0.13, -0.07], [-0.15, 2.46, 0.04], [0.04, 0.09, 2.43]]}, {"site": "Ho", "mean": 4.64, "tensor": [[4.63, -0.34, 0.51], [0.25, 4.65, 0.06], [-0.4, 0.16, 4.64]]}, {"site": "Nb", "mean": 6.78, "tensor": [[6.79, -0.25, -0.33], [0.07, 6.77, -0.1], [0.17, -0.12, 6.79]]}, {"site": "O1", "mean": -2.73, "tensor": [[-1.97, -0.02, -0.34], [-0.08, -1.75, 0.11], [-0.31, 0.11, -4.47]]}, {"site": "O2", "mean": -2.72, "tensor": [[-3.35, 1.31, 0.17], [1.3, -2.99, -0.09], [0.2, -0.08, -1.83]]}, {"site": "O3", "mean": -2.73, "tensor": [[-2.91, -1.28, 0.16], [-1.34, -3.43, 0.26], [0.19, 0.28, -1.84]]}], "infrared_active_frequencies_cm-1": [86, 87, 99, 105, 114, 116, 122, 142, 143, 167, 170, 175, 185, 194, 199, 231, 241, 243, 258, 275, 304, 312, 313, 321, 361, 375, 435, 484, 494, 499, 504, 514, 515], "permittivity_that_each_adds": [0.18, 0.92, 0.51, 0.84, 0.0, 0.08, 2.54, 1.02, 0.68, 3.45, 3.03, 4.64, 0.21, 0.84, 0.61, 0.01, 0.21, 0.26, 0.18, 0.84, 0.76, 1.02, 0.87, 1.24, 0.03, 0.01, 0.01, 0.04, 0.53, 0.17, 0.63, 0.54, 0.01], "other_optical_frequencies_cm-1": [104, 111, 118, 127, 141, 152, 154, 160, 178, 230, 269, 282, 341, 370, 402, 414, 420, 447, 547, 550, 556, 699, 773, 788], "highest_polar_longitudinal_frequency_cm-1": 707}, "measured": ["Measured on Sr2HoNbO6 (phase not stated): static permittivity 32 (ceramic, microwave frequency)."], "ground_state": {"method": "r²SCAN", "program": "our DFT code", "energy_above_hull_meV_per_atom": 0, "magnetic_order_without_4f_moments": "none"}, "notes_on_the_results": {"notes": ["Of the 26.9 that the ions add to the mean permittivity, 4.64 comes from the vibration at 175 cm⁻¹ (kinetic energy 55% O and 35% Ho), 3.45 from that at 167 cm⁻¹ (51% O, 28% Ho and 15% Nb) and 3.03 from that at 170 cm⁻¹ (54% Ho and 36% O). The lowest vibration that adds 0.1 or more is at 86 cm⁻¹ (42% Ho, 38% Sr and 14% O), and adds 0.18. The polar vibrations' mean frequency, weighted by what each adds and taken over inverse squares, is 162 cm⁻¹.", "The lowest optical vibration's kinetic energy is 42% Ho, 38% Sr and 14% O, and the highest one's 100% O.", "The structure's symmetry forbids piezoelectricity."]}, "run_times": {"this_property": ["Our DFT code, r²SCAN DFPT Γ-point phonons, permittivity and Born charges with their ground state (20 atoms, 36 k-points, 144-point k-mesh for the field's response in a reduced basis): 9.0 min on 16 vCPUs (AMD EPYC)."]}}